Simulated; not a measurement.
{"formula": "Ca2Pd2P", "space_group": "C2/c", "property": "electric field gradients and quadrupole couplings", "method": {"name": "r²SCAN", "program": "dft", "known_error": "In our tests on 74 crystals, 83 quadrupole couplings of various elements lay typically 10% from the measured ones, and within 25% four times in five, though small ones can be far off."}, "notes": ["The gradients are for atoms at rest. Vzz is the tensor's principal value of largest size. A coupling is the size of eQVzz/h, for the isotope's tabulated quadrupole moment Q (Stone, IAEA, INDC(NDS)-0833, 2021)."], "caution": "Some of these results are doubtful; see the notes after them.", "values": {"sites": {"Ca": {"Vzz_1e21_V_per_m2": 2.19, "asymmetry": 0.95, "Vzz_axis": "at 59° to its shortest bond (to Pd)", "isotope": "43Ca", "quadrupole_coupling_size_MHz": 2.16, "highest_NQR_line_MHz": 0.418}, "Pd": {"Vzz_1e21_V_per_m2": null}, "P": {"Vzz_1e21_V_per_m2": 4.51, "asymmetry": 0.15}}}, "structure": {"cell": {"a": 9.65, "b": 5.618, "c": 7.546, "beta": 104.36}, "sites": [["Ca", "8f", 0.1507, 0.1216, 0.1526], ["Pd", "8f", 0.1231, 0.3874, 0.486], ["P", "4e", 0, 0.6754, 0.25]], "relaxed_in": "r²SCAN", "starting_structure": "a calculated one from the Alexandria database"}, "ground_state": {"method": "r²SCAN", "program": "dft", "energy_above_hull_meV_per_atom": 105, "magnetic_order": "none"}, "notes_on_the_results": {"notes": ["In 10²¹ V/m², Vzz comes out as +18.1 (asymmetry 0.50) at Pd. That isn't given as a value, since it's what is left of large parts that cancel, on which our codes have disagreed.", "At P, a coarser mesh of k-points may change the gradient by up to a quarter, or by 0.04 × 10²¹ V/m² where it is small.", "Where the asymmetry is near 1, Vzz's sign and axis say little."]}, "run_times": {"this_property": ["r²SCAN single point with electric field gradients, 2 runs (10 atoms): 24 s (1,008 k-points) and 42 s (2,160 k-points) on 16 vCPUs (Intel Xeon)."]}}